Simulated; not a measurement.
{"formula": "C9H11MnN9O2", "space_group": "C2/c", "property": "effective masses", "method": {"name": "r²SCAN+rVV10 without spin–orbit coupling or phonons, as the bare bands' conductivity masses, averaged over each edge's carriers at 300 K", "program": "The DFT code and BoltzTraP2 26.3.1"}, "notes": ["A carrier's mass is the harmonic mean over directions.", "The distance to the next band is the least at one k-point, among the states within 0.1 eV of the edge.", "A density-of-states mass is that of one band with both spins which would hold as many carriers.", "The moments are held in their order, which a real crystal may have lost at 300 K. Another order, even of nearly the same energy, can halve or double a heavy mass.", "Values are capped at 50 mₑ. A heavier mass is only rough, and the interpolation's noise can make it far too light.", "Coordinates of k are in the reciprocal axes of the conventional cell.", "The remaining notes are on the crystal's structure and ground state.", "r²SCAN makes azides too stable beside N₂. So an azide can seem stable though the real one would release energy by giving off N₂.", "Without a U, the gap in r²SCAN+rVV10 of a compound with moments on an open d shell can be several times too narrow.", "r²SCAN+rVV10 can choose the wrong magnetic order, or give one to a crystal that really has none."], "caution": "Some of these results are doubtful; see the notes after them.", "structure": {"cell": {"a": 17.115, "b": 11.692, "c": 6.374, "beta": 106.22}, "sites": [["Mn", "4e", 0, 0.0697, 0.25], ["C", "4e", 0, 0.5015, 0.25], ["C", "8f", 0.0679, 0.323, 0.2527], ["C", "8f", 0.0706, 0.442, 0.2567], ["C", "8f", 0.1386, 0.2533, 0.2446], ["C", "8f", 0.2174, 0.3079, 0.2494], ["O", "8f", 0.1855, 0.0766, 0.2037], ["N", "4e", 0, 0.2654, 0.25], ["N", "8f", 0.0619, 0.0783, 0.6154], ["N", "8f", 0.0796, 0.1725, 0.6913], ["N", "8f", 0.0968, 0.2628, 0.7592], ["N", "8f", 0.123, 0.1457, 0.2235], ["H", "4e", 0, 0.5939, 0.25], ["H", "8f", 0.126, 0.4877, 0.2604], ["H", "8f", 0.1557, 0.0031, 0.1712], ["H", "8f", 0.21, 0.3607, 0.1034], ["H", "8f", 0.2375, 0.3637, 0.3922], ["H", "8f", 0.2363, 0.2559, 0.7475]], "relaxed_in": "r²SCAN+rVV10", "starting_structure": "a measured one from the Crystallography Open Database"}, "values": {"electron_mass_mₑ": 16, "electron_masses_by_direction_mₑ": {"at 5° from c": 8.2, "along b": 25, "at 5° from the normal to the bc plane": 42}, "electron_density_of_states_mass_mₑ": 10, "effective_density_of_conduction_states_at_300_K_per_cm3": 8.4e+20, "conduction_bottom_at": "near k = (0.41, 0.67, −0.43)", "distance_to_the_next_conduction_band_of_its_spin_eV": 0.0, "distance_to_the_conduction_bottom_of_the_other_spin_eV": 0.09, "hole_mass_mₑ": 25, "hole_masses_by_direction_mₑ": {"along c": 8.4, "along b": "over 50", "normal to the bc plane": "over 50"}, "hole_density_of_states_mass_mₑ": 8.8, "effective_density_of_valence_states_at_300_K_per_cm3": 6.6e+20, "valence_top_at": "Γ", "distance_to_the_next_valence_band_of_its_spin_eV": 0.03, "distance_to_the_valence_top_of_the_other_spin_eV": 1.24}, "ground_state": {"method": "r²SCAN+rVV10", "program": "dft", "energy_above_hull_meV_per_atom": 364, "magnetic_order": "ferromagnetic", "kind_of_order_is_decided_in_this_method": false}, "notes_on_the_results": {"notes": ["Holes, whose edge lies at Γ: 8.38 mₑ along c, 1600 along b and 2200 normal to the bc plane, with a harmonic mean of 24.9. Their density-of-states mass, that of one band with both spins which would hold as many carriers as all their valleys do, is 8.82 mₑ. At the edge's own wavevector, the next band of its spin lies 0.33 eV lower. Among the states within 0.1 eV of the edge, that vertical distance falls to about 0.03 eV. The other spin's edge lies about 1.24 eV lower.", "The gap of these bands, 1.64 eV, is well under HSE06's, 2.84, so their edges may be other states than the real ones, or have other shapes.", "The remaining notes are on the crystal's structure and ground state.", "The magnetic order is undecided, since the lowest states are too close to rank with confidence."], "on_the_method": {"known_error": "We have no test on magnets or on bands as narrow as its electrons' and holes', whose masses depend strongly on the functional, and whose real carriers often hop as small polarons."}}, "run_times": {"this_property": ["r²SCAN+rVV10 single point with band energies, 6 runs (64 atoms, 72 k-points, spin-polarised): from 33 s (bands at 1 k-point) to 2.7 min (bands at 320 k-points) on 16 vCPUs (AMD EPYC), summing to 9.7 min.", "BoltzTraP2, band interpolation and Boltzmann transport (64 atoms, 11 bands, 356 irreducible k-points): 4 s on 4 vCPUs (AMD EPYC).", "Together these used 2.6 vCPU-hours."]}}